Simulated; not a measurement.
{"formula": "Rb2VBr4", "space_group": "I4/mmm", "property": "band gap", "method": {"name": "HSE06, without phonons or spin–orbit coupling", "program": "dft", "known_error": "In our tests on 44 magnetic insulators of 3d metals, HSE06 missed the measured gap, mostly an edge of absorption, by 0.7 eV on average, and was usually too wide."}, "notes": ["Whether the gap is direct is judged in the zone of the magnetic cell, which is twice as large as the crystal's primitive cell and folds its bands.", "Excitations within a partly filled d shell can absorb light far below this gap.", "The remaining notes are on the crystal's structure and ground state.", "r²SCAN+U+rVV10 can choose the wrong magnetic order, or give one to a crystal that really has none."], "structure": {"cell": {"a": 5.25, "c": 16.813}, "sites": [["Rb", "4e", 0, 0, 0.359], ["V", "2a", 0, 0, 0], ["Br", "4c", 0, 0.5, 0], ["Br", "4e", 0, 0, 0.1584]], "relaxed_in": "r²SCAN+U+rVV10 (U = 1 eV on V)", "starting_structure": "a calculated one from the Alexandria database"}, "values": {"band_gap_eV": 3.78, "gap_type": "direct", "least_direct_gap_eV": 3.78, "sizes_of_the_largest_moments_within_atomic_spheres_μB": {"V": 2.58}}, "ground_state": {"method": "r²SCAN+U+rVV10", "program": "dft", "energy_above_hull_meV_per_atom": 27, "band_gap_eV": 2.78, "magnetic_order": "antiferromagnetic"}, "run_times": {"this_property": ["HSE06 single point with band energies (14 atoms, 3×3×3 k-mesh, bands at 5 k-points, spin-polarised): 72 s on 16 vCPUs (Intel Xeon)."]}}